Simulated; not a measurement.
{"material": "amorphous Ti₀.₈Y₀.₂O₁.₉ on monolayer WSe₂", "family": "amorphous insulators on monolayer channels", "design": {"channel": "WSe2", "host": "Ti", "guest": "Y", "share": 0.2, "nitrogen": 0}, "what": "one periodic stack of amorphous Ti₀.₈Y₀.₂O₁.₉ and monolayer WSe₂, with two interfaces", "formula": "Ti32W12Y8H8O80Se24", "method": "A stack is periodic, with one perfect trigonal prismatic sheet of 12 formula units between the two faces of a film of the insulator. The film was melted and quenched alone by the learned potential PET-MAD, with every mass set to 25 u, and four hydrogens on each face, which extra anions balance (two H₂O in an oxide). Restraints kept it within 21 Å, the anions apart, and each hydrogen on an anion near its face. That potential, with D3's dispersion, laid the sheet on the film and set the stack's height. Then r²SCAN+rVV10 relaxed its atoms for up to about eight steps at Γ, and r²SCAN at one other k-point lined up the sheet and the film's middle by the potentials at their atoms. The insulator's edges are medians over 6 cells of the glass alone, which PET-MAD quenched and r²SCAN relaxed. They are from PBE0 with 1/ε∞ of exact exchange, in one snapshot of PET-MAD's zero-point and 300 K vibrations. The sheet is cut from the 2H crystal, as r²SCAN+rVV10 relaxes that. Its edges are the free sheet's in HSE06, each moved as spin–orbit coupling moves r²SCAN's. The code is our DFT code, but for the crystal, the spin–orbit shifts and the glass's ε∞, which are VASP's.", "check_against_measurements": {"summary": "This method failed its check, against 20 barriers for holes by photoemission on MoS₂ and WS₂ of one or more layers. A change of insulator was 1.31 eV off (root mean square), where 0.5 was allowed and predicting no change gives 1.28. The values were 1.0 eV off, and the worst, one each of TiO₂ and ZnO, 2.5 eV. Three changes of channel on silica were 0.95 eV off, against 0.57. Six conduction edges by internal photoemission were from 0.4 eV too low to 1.4 eV too high. These figures are from before hydrogen was tethered to the anions in the melt. The channel's gap, which the barrier for electrons subtracts, is unchecked, as are the density, the permittivity and the bonds.", "properties": {}}, "caveats": ["The barriers rest on the dipoles of the film's faces, which the potential and the assumed amount of hydrogen set, and the standard errors leave that out. The potential feels no long-range field, and nothing keeps a film unpolarised. So a stack's barriers are for the film's middle, between faces whose own can differ by 2 eV. An insulator that is grown on a sheet may meet it quite differently, and its screening of the sheet's gap isn't included.", "A stack has a gap if r²SCAN gives it over 0.3 eV at its one k-point. The others are averaged in, and the mean is unsound if they are the majority.", "By our own rule, a cell is partly crystallised if its cations' strongest Bragg peak is over half a perfect crystal's. Glassy ones have 0.15 to 0.4 of it, and some lie between.", "The hybrid's gaps of these glasses can miss those of real films by about 2 eV either way. Silica's is 9.9 eV against a measured 8.9 (Afanas'ev and Stesmans, 2000).", "The quick quench leaves defects in some films, such as molecules of water, or silicon with under four anions."], "this_stack": {"electron_barrier_ev": 0.017, "hole_barrier_ev": 3.145, "r2scan_gap_at_one_k_point_ev": 1.343}, "mean_of_all_stacks": {"electron_barrier_ev": 0.251, "hole_barrier_ev": 2.912, "percent_with_a_gap": 100.0}, "partly_crystallised": false, "strongest_bragg_peak_of_the_cations": 0.215, "closest_pair_across_without_hydrogen": {"atoms": "Se–O", "angstrom": 3.03}, "hydrogens_on_no_anion": 0, "oxygens_with_two_or_more_hydrogens": 1, "quench_ps": 15.3, "structure_from_learned_potential": {"lattice_angstrom": [[11.424, 0.0, 0.0], [-5.712, 9.894, 0.0], [0.0, 0.0, 23.851]], "sites_fractional": [["W", 0.1882, 0.6638, 0.0649], ["Se", 0.8562, 0.3314, 0.9942], ["Se", 0.8546, 0.3302, 0.1342], ["W", 0.3551, 0.9966, 0.0644], ["Se", 0.0222, 0.6654, 0.9958], ["Se", 0.0213, 0.6627, 0.1349], ["W", 0.1889, 0.1646, 0.065], ["Se", 0.8572, 0.8314, 0.9976], ["Se", 0.8543, 0.8301, 0.1353], ["W", 0.3549, 0.4976, 0.0648], ["Se", 0.0218, 0.1638, 0.9954], ["Se", 0.0226, 0.1654, 0.1348], ["W", 0.5214, 0.8301, 0.0646], ["Se", 0.1886, 0.4978, 0.9949], ["Se", 0.1881, 0.4972, 0.1345], ["W", 0.5228, 0.3311, 0.0639], ["Se", 0.1881, 0.9971, 0.9955], ["Se", 0.1906, 0.9989, 0.1349], ["W", 0.6877, 0.6629, 0.0654], ["Se", 0.355, 0.3309, 0.9949], ["Se", 0.3567, 0.3316, 0.134], ["W", 0.8556, 0.9985, 0.0656], ["Se", 0.5219, 0.6636, 0.9954], ["Se", 0.5213, 0.6637, 0.1347], ["W", 0.69, 0.1641, 0.0636], ["Se", 0.3545, 0.8295, 0.9948], ["Se", 0.355, 0.8305, 0.1343], ["W", 0.855, 0.4969, 0.0644], ["Se", 0.5218, 0.1633, 0.9943], ["Se", 0.5239, 0.1635, 0.1326], ["W", 0.0232, 0.8313, 0.0661], ["Se", 0.689, 0.4986, 0.9945], ["Se", 0.6884, 0.4959, 0.134], ["W", 0.0216, 0.331, 0.0646], ["Se", 0.6891, 0.9957, 0.9948], ["Se", 0.6878, 0.9977, 0.1343], ["O", 0.0659, 0.7749, 0.3718], ["O", 0.2862, 0.0749, 0.719], ["O", 0.3915, 0.1199, 0.6072], ["O", 0.5625, 0.588, 0.8077], ["O", 0.1536, 0.7153, 0.4866], ["O", 0.6055, 0.9218, 0.6463], ["O", 0.8658, 0.1394, 0.6259], ["O", 0.7957, 0.3712, 0.5782], ["O", 0.1317, 0.6489, 0.8707], ["Y", 0.0764, 0.2204, 0.5836], ["Ti", 0.1748, 0.7328, 0.4077], ["O", 0.964, 0.8188, 0.4658], ["Ti", 0.6478, 0.7191, 0.3761], ["O", 0.2453, 0.2025, 0.5345], ["Y", 0.1152, 0.989, 0.4068], ["O", 0.7394, 0.3709, 0.4044], ["O", 0.8353, 0.6663, 0.7235], ["O", 0.9165, 0.5317, 0.3183], ["Y", 0.7692, 0.0459, 0.7158], ["Ti", 0.9222, 0.8877, 0.7263], ["O", 0.3697, 0.4735, 0.5422], ["Ti", 0.3333, 0.8904, 0.5015], ["O", 0.5115, 0.3655, 0.5777], ["O", 0.0514, 0.8897, 0.778], ["O", 0.9603, 0.2645, 0.3889], ["Ti", 0.4541, 0.882, 0.7885], ["O", 0.6675, 0.6073, 0.5302], ["O", 0.6344, 0.5429, 0.4085], ["Ti", 0.9835, 0.4112, 0.3499], ["Y", 0.5127, 0.1639, 0.6907], ["O", 0.1585, 0.2075, 0.4283], ["O", 0.1557, 0.4679, 0.3246], ["Ti", 0.6856, 0.2028, 0.4904], ["O", 0.1812, 0.9014, 0.5547], ["O", 0.221, 0.5502, 0.7745], ["Ti", 0.9918, 0.7469, 0.537], ["Ti", 0.2164, 0.9938, 0.6222], ["O", 0.9095, 0.0743, 0.52], ["Ti", 0.6347, 0.7818, 0.8202], ["O", 0.545, 0.8684, 0.8484], ["O", 0.2858, 0.9203, 0.4266], ["O", 0.4565, 0.8474, 0.4641], ["O", 0.229, 0.057, 0.3303], ["Ti", 0.5726, 0.3725, 0.423], ["O", 0.2594, 0.3687, 0.645], ["O", 0.0505, 0.8601, 0.6716], ["Ti", 0.7056, 0.487, 0.5595], ["O", 0.3234, 0.7356, 0.3679], ["O", 0.3572, 0.7804, 0.5611], ["O", 0.4462, 0.3248, 0.6872], ["O", 0.0717, 0.6507, 0.5946], ["O", 0.7328, 0.2151, 0.6854], ["Ti", 0.446, 0.4703, 0.6165], ["O", 0.7772, 0.8316, 0.6641], ["Ti", 0.9447, 0.6512, 0.6744], ["O", 0.0927, 0.6875, 0.7207], ["Ti", 0.3183, 0.5688, 0.363], ["Ti", 0.2611, 0.2259, 0.6973], ["Y", 0.4949, 0.6896, 0.5111], ["Y", 0.0105, 0.4798, 0.5143], ["O", 0.5192, 0.2703, 0.3542], ["O", 0.409, 0.3037, 0.4577], ["Ti", 0.4099, 0.214, 0.5338], ["O", 0.537, 0.0367, 0.7544], ["O", 0.8739, 0.4665, 0.681], ["O", 0.4326, 0.0744, 0.5048], ["O", 0.6794, 0.7776, 0.4501], ["Ti", 0.8152, 0.3517, 0.7491], ["O", 0.804, 0.2705, 0.3141], ["O", 0.8617, 0.6495, 0.6002], ["Ti", 0.2772, 0.3568, 0.4778], ["O", 0.6448, 0.5459, 0.6356], ["O", 0.6536, 0.3427, 0.7555], ["O", 0.0395, 0.5346, 0.4119], ["Ti", 0.4977, 0.9171, 0.3896], ["Ti", 0.6667, 0.2171, 0.3577], ["O", 0.779, 0.8799, 0.7775], ["Ti", 0.9865, 0.1835, 0.4482], ["O", 0.6392, 0.585, 0.2472], ["O", 0.4672, 0.5649, 0.6966], ["Ti", 0.3956, 0.125, 0.3114], ["O", 0.291, 0.8906, 0.6611], ["O", 0.6982, 0.8528, 0.549], ["O", 0.859, 0.272, 0.4839], ["O", 0.4168, 0.1933, 0.2408], ["O", 0.2985, 0.64, 0.665], ["Ti", 0.1188, 0.6201, 0.7942], ["O", 0.0373, 0.3915, 0.5927], ["O", 0.1095, 0.3357, 0.4985], ["Ti", 0.4856, 0.7232, 0.673], ["Ti", 0.1956, 0.4412, 0.7118], ["O", 0.9717, 0.0556, 0.717], ["O", 0.9409, 0.483, 0.7945], ["Ti", 0.8824, 0.3328, 0.6326], ["O", 0.7078, 0.761, 0.8848], ["O", 0.6224, 0.3307, 0.4983], ["O", 0.6338, 0.1006, 0.4213], ["O", 0.7978, 0.7456, 0.3485], ["O", 0.6464, 0.0821, 0.5473], ["O", 0.2707, 0.8287, 0.7894], ["O", 0.2182, 0.3103, 0.7492], ["O", 0.0215, 0.3615, 0.7018], ["O", 0.1537, 0.1117, 0.6366], ["O", 0.9129, 0.8543, 0.5593], ["O", 0.5272, 0.6672, 0.6039], ["O", 0.9238, 0.0019, 0.4238], ["Ti", 0.7213, 0.0055, 0.5864], ["O", 0.4992, 0.0416, 0.3294], ["Ti", 0.8473, 0.8947, 0.489], ["O", 0.8214, 0.2013, 0.786], ["Ti", 0.7408, 0.7338, 0.6011], ["O", 0.6041, 0.8657, 0.3634], ["Ti", 0.1776, 0.885, 0.7372], ["Ti", 0.2432, 0.7368, 0.6201], ["O", 0.4757, 0.6034, 0.335], ["O", 0.5237, 0.7911, 0.7477], ["O", 0.8792, 0.5746, 0.5019], ["O", 0.3388, 0.5242, 0.4359], ["Y", 0.6183, 0.5105, 0.7295], ["Y", 0.8628, 0.6129, 0.4002], ["H", 0.566, 0.5792, 0.2697], ["H", 0.718, 0.6363, 0.2705], ["H", 0.9867, 0.6165, 0.3033], ["H", 0.5029, 0.2687, 0.2299], ["H", 0.9024, 0.2316, 0.8078], ["H", 0.0543, 0.5882, 0.8928], ["H", 0.5769, 0.5562, 0.8432], ["H", 0.7895, 0.8251, 0.9035]]}, "structure_after_r2scan": {"lattice_angstrom": [[11.424, 0.0, 0.0], [-5.712, 9.894, 0.0], [0.0, 0.0, 23.851]], "sites_fractional": [["W", 0.2018, 0.6402, 0.0689], ["Se", 0.8685, 0.3069, 0.9983], ["Se", 0.8678, 0.3061, 0.1388], ["W", 0.3679, 0.9734, 0.0687], ["Se", 0.0346, 0.6405, 0.9999], ["Se", 0.0347, 0.6394, 0.1393], ["W", 0.2012, 0.14, 0.0687], ["Se", 0.8698, 0.8069, 0.9999], ["Se", 0.8672, 0.8065, 0.139], ["W", 0.3676, 0.4741, 0.0682], ["Se", 0.0344, 0.14, 0.9987], ["Se", 0.0347, 0.1404, 0.1387], ["W", 0.5347, 0.8072, 0.0682], ["Se", 0.2009, 0.4742, 0.9983], ["Se", 0.2016, 0.4734, 0.1388], ["W", 0.5344, 0.3067, 0.0683], ["Se", 0.2011, 0.9731, 0.9988], ["Se", 0.2026, 0.9748, 0.1393], ["W", 0.7008, 0.6396, 0.0687], ["Se", 0.3675, 0.3068, 0.9983], ["Se", 0.3676, 0.3081, 0.1379], ["W", 0.8675, 0.9736, 0.0688], ["Se", 0.5346, 0.6402, 0.9982], ["Se", 0.5341, 0.6405, 0.1384], ["W", 0.7017, 0.1399, 0.0682], ["Se", 0.3673, 0.8067, 0.9984], ["Se", 0.3687, 0.8072, 0.1387], ["W", 0.8679, 0.4727, 0.0687], ["Se", 0.5344, 0.1397, 0.9984], ["Se", 0.5358, 0.1405, 0.1381], ["W", 0.0357, 0.8075, 0.0697], ["Se", 0.7015, 0.4734, 0.9984], ["Se", 0.7017, 0.4726, 0.138], ["W", 0.0349, 0.3073, 0.0686], ["Se", 0.7016, 0.9736, 0.9982], ["Se", 0.7008, 0.9735, 0.1386], ["O", 0.0777, 0.7881, 0.3735], ["O", 0.2763, 0.0825, 0.718], ["O", 0.383, 0.1226, 0.6069], ["O", 0.5607, 0.6074, 0.8133], ["O", 0.1824, 0.7349, 0.4794], ["O", 0.5935, 0.9299, 0.6404], ["O", 0.8526, 0.1472, 0.6241], ["O", 0.794, 0.3888, 0.5789], ["O", 0.1252, 0.6626, 0.8692], ["Y", 0.0681, 0.2259, 0.5835], ["Ti", 0.1922, 0.7419, 0.4018], ["O", 0.9689, 0.8458, 0.466], ["Ti", 0.6653, 0.7344, 0.3738], ["O", 0.2415, 0.2088, 0.5345], ["Y", 0.0517, 0.9708, 0.3872], ["O", 0.7399, 0.37, 0.4084], ["O", 0.8166, 0.6742, 0.7285], ["O", 0.9241, 0.5423, 0.3179], ["Y", 0.7458, 0.0466, 0.7136], ["Ti", 0.9115, 0.9013, 0.7271], ["O", 0.3649, 0.4753, 0.5426], ["Ti", 0.3581, 0.8955, 0.4928], ["O", 0.5042, 0.3667, 0.5805], ["O", 0.0413, 0.9071, 0.7793], ["O", 0.9667, 0.2769, 0.3876], ["Ti", 0.4439, 0.8887, 0.7858], ["O", 0.6629, 0.6085, 0.5307], ["O", 0.6515, 0.5527, 0.4026], ["Ti", 0.9955, 0.4221, 0.3469], ["Y", 0.5045, 0.1771, 0.6908], ["O", 0.1453, 0.2013, 0.4295], ["O", 0.1649, 0.471, 0.322], ["Ti", 0.6923, 0.2191, 0.484], ["O", 0.1667, 0.897, 0.5608], ["O", 0.2187, 0.5662, 0.7714], ["Ti", 0.9859, 0.7571, 0.5378], ["Ti", 0.2076, 0.999, 0.6246], ["O", 0.905, 0.0821, 0.5212], ["Ti", 0.6386, 0.8006, 0.8277], ["O", 0.5338, 0.874, 0.8466], ["O", 0.3344, 0.9213, 0.4132], ["O", 0.4847, 0.8553, 0.4617], ["O", 0.2291, 0.062, 0.3326], ["Ti", 0.577, 0.3822, 0.4227], ["O", 0.2487, 0.3756, 0.6438], ["O", 0.034, 0.866, 0.6741], ["Ti", 0.6927, 0.4861, 0.5652], ["O", 0.3398, 0.7321, 0.3633], ["O", 0.3644, 0.7972, 0.5584], ["O", 0.4342, 0.3342, 0.6877], ["O", 0.0689, 0.6511, 0.585], ["O", 0.7235, 0.2265, 0.6843], ["Ti", 0.4359, 0.475, 0.6163], ["O", 0.7675, 0.8398, 0.663], ["Ti", 0.9248, 0.6606, 0.6795], ["O", 0.0714, 0.6965, 0.7264], ["Ti", 0.3315, 0.5673, 0.3596], ["Ti", 0.2493, 0.2338, 0.6973], ["Y", 0.4988, 0.6844, 0.5078], ["Y", 0.0201, 0.4948, 0.5122], ["O", 0.5206, 0.2735, 0.3571], ["O", 0.4141, 0.3186, 0.4584], ["Ti", 0.4042, 0.216, 0.5328], ["O", 0.5281, 0.0457, 0.7525], ["O", 0.8656, 0.4773, 0.6821], ["O", 0.4134, 0.0749, 0.5002], ["O", 0.6807, 0.774, 0.4486], ["Ti", 0.8018, 0.359, 0.749], ["O", 0.8121, 0.2825, 0.3135], ["O", 0.8564, 0.6561, 0.6016], ["Ti", 0.2691, 0.3519, 0.4763], ["O", 0.6375, 0.5515, 0.6375], ["O", 0.641, 0.3534, 0.7545], ["O", 0.0486, 0.5436, 0.4092], ["Ti", 0.5066, 0.9225, 0.3855], ["Ti", 0.6715, 0.2233, 0.3555], ["O", 0.7623, 0.8855, 0.7752], ["Ti", 0.9795, 0.1927, 0.4487], ["O", 0.597, 0.5011, 0.2536], ["O", 0.4499, 0.5719, 0.6946], ["Ti", 0.3968, 0.1298, 0.3135], ["O", 0.2714, 0.8903, 0.6629], ["O", 0.6921, 0.8587, 0.547], ["O", 0.8658, 0.285, 0.4837], ["O", 0.4293, 0.2112, 0.2461], ["O", 0.2868, 0.6522, 0.6585], ["Ti", 0.1076, 0.6245, 0.7943], ["O", 0.0282, 0.3949, 0.5903], ["O", 0.1085, 0.344, 0.4982], ["Ti", 0.4728, 0.7337, 0.6684], ["Ti", 0.1919, 0.4551, 0.7096], ["O", 0.9546, 0.0666, 0.7168], ["O", 0.9321, 0.4836, 0.7948], ["Ti", 0.8793, 0.3449, 0.6329], ["O", 0.7371, 0.8197, 0.8894], ["O", 0.619, 0.3357, 0.4997], ["O", 0.6428, 0.1068, 0.4185], ["O", 0.8347, 0.7836, 0.3545], ["O", 0.6404, 0.0917, 0.54], ["O", 0.2627, 0.8393, 0.7881], ["O", 0.209, 0.322, 0.7484], ["O", 0.0176, 0.376, 0.6984], ["O", 0.143, 0.1179, 0.6374], ["O", 0.9021, 0.8588, 0.5599], ["O", 0.523, 0.6724, 0.6023], ["O", 0.8943, 0.0121, 0.4225], ["Ti", 0.7132, 0.0155, 0.5817], ["O", 0.5115, 0.0521, 0.3266], ["Ti", 0.8422, 0.9046, 0.4895], ["O", 0.806, 0.2049, 0.7831], ["Ti", 0.7326, 0.7403, 0.6014], ["O", 0.6166, 0.8691, 0.3585], ["Ti", 0.1652, 0.8937, 0.7396], ["Ti", 0.2366, 0.7533, 0.6122], ["O", 0.4926, 0.6046, 0.334], ["O", 0.5128, 0.8062, 0.7408], ["O", 0.896, 0.5965, 0.4963], ["O", 0.3406, 0.5222, 0.4337], ["Y", 0.5992, 0.5204, 0.7325], ["Y", 0.8762, 0.6193, 0.3999], ["H", 0.5494, 0.5329, 0.2776], ["H", 0.6854, 0.5798, 0.2511], ["H", 0.9828, 0.6156, 0.2934], ["H", 0.4991, 0.306, 0.2412], ["H", 0.883, 0.2303, 0.8071], ["H", 0.0559, 0.6109, 0.8964], ["H", 0.5262, 0.5507, 0.8462], ["H", 0.824, 0.8245, 0.8908]]}, "definitions": "The barrier for holes is the channel's valence edge less the insulator's, and that for electrons is the insulator's conduction edge less the channel's. By our own rule, the glass's valence edge passes over one filled level for every 20 anions, which in oxides usually puts it 0.2 to 0.7 eV under the highest, and with nitrogen can put it further. Its conduction edge passes over up to as many empty levels that are spread over fewer than ten atoms.", "run_times": ["r²SCAN and HSE06 on the channel in our DFT code, 2 runs (3 to 12 atoms): 24 to 45 s each on 16 vCPUs (AMD EPYC, Intel Xeon).", "melt, quench and vibrations of the glass with PET-MAD, 6 runs (116 atoms): 1,840 to 1,941 s each on 4 vCPUs (AMD EPYC).", "r²SCAN relaxation of the glass in our DFT code, 6 runs (116 atoms): 172 to 366 s each on 16 vCPUs (AMD EPYC).", "levels of the glass in our DFT code, once with HSE06 and twice with dielectric-dependent PBE0, 6 runs (116 atoms): 298 to 775 s each on 16 vCPUs (AMD EPYC, Intel Xeon).", "melt and quench of the film with PET-MAD, 16 runs (128 atoms): 1,199 to 2,497 s each on 4 vCPUs (AMD EPYC, Intel Xeon).", "relaxation of the sheet on the film with PET-MAD and D3, 16 runs (164 atoms): 363 to 885 s each on 4 vCPUs (AMD EPYC, Intel Xeon).", "r²SCAN+rVV10 relaxation of the stack in our DFT code, 16 runs (164 atoms): 93 to 292 s each on 16 vCPUs (AMD EPYC, Intel Xeon)."]}